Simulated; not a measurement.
{"formula": "CaOs4Si2", "space_group": "Cmmm", "property": "plasma frequency and Fermi velocity", "method": {"name": "r²SCAN", "program": "The DFT code and BoltzTraP2 26.3.1", "known_error": "In our tests on 28 metals, its plasma frequencies missed the measured ones by 13% in the median and were mostly too high, most of all in the magnets Fe and FeSn, at 1.7 and 2.6 times the measured."}, "notes": ["BoltzTraP2 interpolated the bands from 791 irreducible k-points. The sums over the Fermi surface are at 300 K, without spin–orbit coupling. The plasma frequency is Drude's, unscreened. All electrons are taken to have one mean free path λ, which isn't calculated. Correlations that make electrons heavier are left out."], "values": {"plasma_frequency_eV": 2.27, "rms_fermi_velocity_1e5_m_per_s": 4.34, "resistivity_times_mean_free_path_1e-16_ohm_m2": 43.1, "lowest_plasma_frequency_eV": 1.04, "highest_plasma_frequency_eV": 3.06, "resistivity_times_mean_free_path_along_best_axis_1e-16_ohm_m2": 26.0, "resistivity_times_mean_free_path_along_worst_axis_1e-16_ohm_m2": 153}, "structure": {"cell": {"a": 3.977, "b": 14.144, "c": 3.952}, "sites": [["Ca", "2a", 0, 0, 0], ["Os", "4i", 0, 0.3083, 0], ["Os", "4j", 0, 0.1877, 0.5], ["Si", "4j", 0, 0.4142, 0.5]], "relaxed_in": "r²SCAN", "starting_structure": "a calculated one from the Alexandria database"}, "ground_state": {"method": "r²SCAN", "program": "dft", "energy_above_hull_meV_per_atom": 0, "magnetic_order": "none"}, "notes_on_the_results": {"notes": ["The plasma frequency is 3.06 eV along a, 2.25 along c and 1.04 along b, with a root mean square of 2.27. On their own k-mesh, these sums have 0.17 states per eV and atom at the Fermi level.", "The resistivity times λ is 26.0 × 10⁻¹⁶ Ω m² along a, 40.6 along c and 153 along b, with a harmonic mean of 43.1."]}, "run_times": {"this_property": ["r²SCAN single point with band energies (7 atoms, 400 k-points, bands at 132 k-points): 27 s on 4 vCPUs (Intel Xeon).", "r²SCAN single point with band energies, 4 runs (7 atoms, 400 k-points): from 10 s (bands at 335 k-points) to 20 s (bands at 791 k-points) on 16 vCPUs (Intel Xeon), summing to 56 s.", "BoltzTraP2, band interpolation and Boltzmann transport, 3 runs (7 atoms): from 3 s (5 bands, 132 irreducible k-points) to 5 s (6 bands, 791 irreducible k-points) on 4 vCPUs (Intel Xeon), summing to 12 s.", "Together these used 18 vCPU-minutes."]}}